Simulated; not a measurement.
{"formula": "La2Ni4GeSi3", "space_group": "P-4m2", "property": "electric field gradients and quadrupole couplings", "method": {"name": "r²SCAN", "program": "our DFT code", "known_error": "In our tests on 74 crystals, 83 quadrupole couplings of various elements lay typically 10% from the measured ones, and within 25% four times in five, though small ones can be far off."}, "notes": ["The gradients are for atoms at rest. Vzz is the tensor's principal value of largest size. A coupling is the size of eQVzz/h, for the isotope's tabulated quadrupole moment Q (Stone, IAEA, INDC(NDS)-0833, 2021). A site's number counts its element's sites in the structure's order."], "caution": "Some of these results are doubtful; see the notes after them.", "structure": {"cell": {"a": 4.11, "c": 9.664}, "sites": [["La", "2g", 0, 0.5, 0.2497], ["Ni", "1a", 0, 0, 0], ["Ni", "1b", 0.5, 0.5, 0], ["Ni", "2g", 0, 0.5, 0.626], ["Ge", "1c", 0.5, 0.5, 0.5], ["Si", "1d", 0, 0, 0.5], ["Si", "2g", 0, 0.5, 0.8794]], "relaxed_in": "r²SCAN", "starting_structure": "a calculated one from the Alexandria database"}, "values": {"sites": {"La": {"Vzz_1e21_V_per_m2": 4.79, "asymmetry": 0.18, "Vzz_axis": "along c", "isotope": "139La", "quadrupole_coupling_size_MHz": 23.9, "highest_NQR_line_MHz": 5.09}, "Ni1": {"Vzz_1e21_V_per_m2": -0.19, "asymmetry": 0.0, "isotope": "61Ni", "quadrupole_coupling_size_MHz": 0.732, "highest_NQR_line_MHz": 0.366}, "Ni2": {"Vzz_1e21_V_per_m2": -0.06, "asymmetry": 0.0, "isotope": "61Ni", "quadrupole_coupling_size_MHz": 0.248, "highest_NQR_line_MHz": 0.124}, "Ni3": {"Vzz_1e21_V_per_m2": -1.56, "asymmetry": 0.04, "isotope": "61Ni", "quadrupole_coupling_size_MHz": 6.1, "highest_NQR_line_MHz": 3.05}, "Ge": {"Vzz_1e21_V_per_m2": -11.0, "asymmetry": 0.0, "isotope": "73Ge", "quadrupole_coupling_size_MHz": 52.3, "highest_NQR_line_MHz": 8.71}, "Si1": {"Vzz_1e21_V_per_m2": -4.21, "asymmetry": 0.0}, "Si2": {"Vzz_1e21_V_per_m2": 0.69, "asymmetry": 0.03}}}, "ground_state": {"method": "r²SCAN", "program": "our DFT code", "energy_above_hull_meV_per_atom": 28, "magnetic_order": "none"}, "notes_on_the_results": {"notes": ["The gradient at Ni1, Ni2 and Ni3 is less sure than the known error says. In our repeats of gradients over 0.3 × 10²¹ V/m² that passed our other checks, our DFT code's and VASP's sizes differed by over a quarter at 17 of 48 sites of Ni and 12 of 44 of Ir, against 4% of all others.", "At Ni1, Ni2, Ni3, Ge, Si1 and Si2, a coarser mesh of k-points may change the gradient by up to a quarter, or by 0.04 × 10²¹ V/m² where it is small."]}, "run_times": {"this_property": ["Our DFT code, r²SCAN single point with electric field gradients (10 atoms, 2,352 k-points): 40 s on 16 vCPUs (AMD EPYC).", "Our DFT code, r²SCAN single point with electric field gradients (10 atoms, 1,152 k-points): 84 s on 4 vCPUs (AMD EPYC).", "Together these used 16 vCPU-minutes."]}}